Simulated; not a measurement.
{"formula": "AcPdBr", "space_group": "P-3m1", "property": "band gap", "method": {"name": "HSE06, without phonons or spin–orbit coupling, but for the values that name the coupling", "program": "dft", "known_error": "In our tests on nine compounds of Pd, Pt or Ir without moments, none an oxide, fluoride or chloride, HSE06 missed the measured gap by 0.3 eV on average, either way."}, "notes": ["HSE06's band edges were sought on its k-mesh, at points where the ground state's bands lie at or near their edges, and where its own levels pointed to a narrower gap. So a place that symmetry doesn't fix is usually taken from those bands, and is only rough.", "The change that spin–orbit coupling makes to the gap is from HSE06 made self-consistent with it.", "Coordinates of k are in the reciprocal axes of the conventional cell."], "values": {"band_gap_eV": 0.74, "gap_type": "indirect", "valence_top_at": "near k = (0.17, 0.17, 0)", "conduction_bottom_at": "K", "least_direct_gap_eV": 0.81, "least_direct_gap_at": "near k = (0, 0.31, 0.44)", "band_gap_with_spin_orbit_eV": 0.69, "least_direct_gap_with_spin_orbit_eV": 0.81}, "structure": {"cell": {"a": 4.497, "c": 10.797}, "sites": [["Pd", "2d", "1/3", "2/3", 0.0307], ["Ac", "2c", 0, 0, 0.1854], ["Br", "2d", "1/3", "2/3", 0.6366]], "relaxed_in": "r²SCAN+rVV10", "starting_structure": "a calculated one from the Alexandria database"}, "ground_state": {"method": "r²SCAN+rVV10", "program": "dft", "energy_above_hull_meV_per_atom": 68, "band_gap_eV": 0.69, "band_gap_with_spin_orbit_eV": 0.69, "magnetic_order": "none"}, "notes_on_the_results": {"notes": ["The remaining notes are on the crystal's structure and ground state.", "The crystal's relaxation began in space group C2/m with 6 atoms in the primitive cell, and ended within 0.03 Å of the higher symmetry of space group P-3m1."]}, "run_times": {"this_property": ["HSE06 single point with band energies, 2 runs (6 atoms): 17 s (30 k-points, bands at 4 k-points) and 75 s (72 k-points, bands at 6 k-points) on 16 vCPUs (Intel Xeon).", "HSE06 single point (6 atoms, 72 k-points): 37 s on 16 vCPUs (Intel Xeon).", "HSE06+SOC single point with band energies (6 atoms, 30 k-points, bands at 4 k-points): 9.2 min on 32 vCPUs (Intel Xeon).", "Together these used 5.5 vCPU-hours."]}}